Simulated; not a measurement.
{"material": "amorphous B₅₂C₃₈Si₁₀ at 2.845 g/cm³", "family": "covalent amorphous films", "design": {"base": "B", "second": "C", "second_percent": 38, "third": "Si", "third_percent": 10, "fourth": null, "fourth_percent": 0, "packing": 105}, "nominal_atomic_percent": {"B": 52.0, "C": 38.0, "Si": 10.0}, "method": "One cell of this glass, which learned potentials quenched from the melt and DFT then relaxed. One cell's values scatter about the glass's. Springs hindered gas molecules from forming while it was hot, and where there is Si they also hinder any O from bonding to C or H. The density is an input. So fast a quench leaves far more dangling bonds than a real film has, and the composition may really crystallise or unmix. VASP then calculated the cells in r²SCAN+rVV10 at one k-point, without spin. A cell counts as relaxed if no force is over 0.15 eV/Å. A learned potential proposes how the ions follow a strain or a field, and directions in which it slides are pinned. That can leave one cell's modulus a fifth too high. The moduli are Voigt's averages, an upper bound. Neighbours are counted within 0.4 Å of the sum of their covalent radii but not across four-membered rings, and their means are over the atoms other than hydrogen. The mean bond length averages each kind of bond's median, and leaves out bonds to hydrogen. The formation energy is from the elements' crystals and molecules, whose runs had their own cutoff and k-meshes, with no correction. The electrons' responses are plain r²SCAN's. The spectrum is of independent electrons on a finer mesh, with the empty bands raised by HSE06's shift. The index is at 633 nm, from ε∞ in a finite field, with that spectrum's dispersion. A defect's absorption can pull a cell's index below √ε∞.", "check_against_measurements": {"summary": "Against measurements on deposited films, at their measured densities, this method's mean error, and its root-mean-square error in a change, were: Young's modulus 15% high and 31% (9 cases, and 4 with no value); index 31% high and 76% (10 cases, and 7 with no value); dielectric constant κ 4% low and 23% (13 cases, and 1 with no value). Over amorphous materials of all sorts, they were 1% high and 2% for 50 bond lengths, and 1% high and 13% for 53 coordination numbers. The index did no better than predicting no change. No formation energy or thermal conductivity was compared.", "properties": {"Young's modulus": {"bar": "missed, with an error in a change of 31%, against a bar of 22% and 143% for predicting no change", "least_change_taken_as_resolved": "37%"}, "dielectric constant κ": {"bar": "missed, with an error in a change of 23%, against a bar of 15% and 40% for predicting no change", "least_change_taken_as_resolved": "27%"}, "mean bond length": {"bar": "missed, with an error in a change of 2.7% among films, against a bar of 2% and 22% for predicting no change", "least_change_taken_as_resolved": "4%"}, "mean coordination number": {"bar": "missed, with an error in a change of 13% (15% among films), against a bar of 10% and 69% for predicting no change", "least_change_taken_as_resolved": "17%"}}, "failed": {"refractive index": "an error in a change of 76%, against a bar of 3.5% and 18% for predicting no change"}}, "atoms_in_the_cell": {"B": 52, "C": 38, "Si": 10}, "density_g_per_cm3": 2.845, "youngs_modulus_gpa": 387.485, "mean_coordination": 4.46, "mean_bond_length_angstrom": 1.715, "formation_energy_ev_per_atom": 0.322, "pressure_gpa": 13.809, "bulk_modulus_gpa": 261.937, "shear_modulus_gpa": 154.567, "failures": [], "structure_from_the_learned_potential": {"cubic_cell_side_angstrom": 9.119, "positions_angstrom": {"B": [[1.303, 3.172, 3.977], [8.957, 2.196, 1.948], [5.932, 4.498, 9.115], [8.767, 0.427, 1.78], [0.968, 0.912, 7.872], [1.57, 2.536, 2.37], [2.353, 3.814, 6.634], [1.111, 5.29, 8.091], [5.029, 2.407, 5.68], [2.392, 7.505, 2.851], [1.663, 8.918, 3.731], [1.39, 8.769, 1.911], [7.704, 5.61, 7.499], [9.053, 8.597, 3.14], [5.29, 6.684, 4.546], [0.868, 5.263, 2.262], [2.637, 2.42, 0.487], [6.469, 6.301, 3.216], [3.399, 4.72, 7.726], [3.011, 5.352, 5.957], [7.407, 7.073, 6.082], [2.415, 5.094, 1.12], [3.934, 7.243, 3.313], [3.86, 8.352, 1.955], [7.138, 1.138, 4.711], [2.221, 1.538, 3.642], [9.024, 3.842, 6.159], [6.224, 3.559, 2.192], [4.205, 3.355, 4.088], [0.268, 7.98, 4.583], [7.84, 0.946, 3.096], [7.972, 9.009, 0.291], [8.15, 5.875, 0.378], [2.753, 7.651, 4.576], [4.306, 2.767, 8.152], [6.779, 4.563, 5.255], [4.422, 1.951, 1.841], [0.249, 1.552, 5.77], [1.153, 1.217, 1.349], [0.466, 7.658, 7.346], [7.766, 8.969, 7.022], [6.683, 2.017, 9.043], [4.764, 0.352, 3.996], [8.13, 7.827, 1.651], [9.076, 7.506, 0.073], [8.29, 3.491, 0.951], [6.29, 6.638, 7.469], [2.611, 4.357, 4.515], [0.204, 5.542, 4.385], [4.231, 5.025, 4.681], [2.514, 0.021, 6.817], [7.419, 4.722, 2.699]], "C": [[2.882, 2.574, 4.648], [4.104, 1.915, 0.337], [9.026, 6.212, 8.184], [8.912, 7.478, 5.945], [6.517, 8.069, 6.94], [2.506, 5.456, 8.711], [6.667, 7.453, 2.169], [8.562, 4.972, 1.603], [4.156, 7.864, 0.463], [6.705, 3.316, 0.728], [2.043, 7.695, 7.079], [5.318, 3.907, 5.211], [7.953, 1.037, 6.038], [0.143, 2.865, 4.942], [4.009, 1.981, 6.826], [1.628, 1.23, 6.405], [4.389, 8.016, 4.651], [0.984, 4.083, 7.188], [1.718, 6.476, 1.854], [1.31, 7.552, 0.894], [7.689, 5.413, 4.117], [4.702, 5.879, 3.363], [6.701, 5.862, 8.85], [4.816, 4.181, 8.135], [2.221, 3.604, 1.418], [4.782, 3.206, 2.649], [6.498, 0.526, 0.296], [8.911, 8.954, 8.14], [7.593, 4.263, 6.582], [1.307, 4.712, 3.678], [1.488, 1.629, 9.03], [4.437, 0.557, 2.539], [6.755, 6.301, 4.919], [3.968, 0.499, 7.113], [2.171, 6.74, 5.798], [0.725, 6.542, 5.337], [5.625, 1.163, 4.97], [2.681, 2.341, 6.154]], "Si": [[4.706, 0.305, 8.801], [7.943, 2.868, 3.625], [4.334, 4.847, 1.887], [0.289, 2.956, 8.497], [5.555, 6.729, 0.856], [2.651, 7.231, 8.743], [5.064, 5.251, 6.639], [7.415, 2.458, 7.213], [5.199, 8.871, 6.069], [6.284, 0.181, 2.11]]}}, "structure_relaxed_by_dft": {"cubic_cell_side_angstrom": 9.119, "positions_angstrom": {"B": [[1.294, 3.166, 3.934], [9.111, 2.265, 1.694], [5.866, 4.516, 0.059], [8.775, 0.476, 1.804], [1.035, 0.857, 7.89], [1.609, 2.562, 2.327], [2.284, 3.823, 6.474], [1.064, 5.313, 8.063], [5.039, 2.412, 5.71], [2.404, 7.471, 2.87], [1.688, 8.942, 3.695], [1.352, 8.757, 1.907], [7.727, 5.462, 7.643], [9.078, 8.632, 3.145], [5.286, 6.688, 4.545], [0.85, 5.319, 2.292], [2.734, 2.45, 0.44], [6.435, 6.211, 3.165], [3.374, 4.818, 7.773], [2.994, 5.357, 5.962], [7.431, 7.313, 5.81], [2.386, 5.116, 1.117], [3.922, 7.224, 3.367], [3.867, 8.35, 1.974], [7.149, 1.061, 4.775], [2.174, 1.557, 3.64], [9.034, 3.839, 6.13], [6.242, 3.592, 2.216], [4.211, 3.355, 4.094], [0.303, 7.858, 4.514], [7.764, 0.819, 3.207], [7.951, 9.047, 0.296], [8.111, 5.99, 0.415], [2.758, 7.658, 4.586], [4.368, 2.744, 8.146], [6.825, 4.501, 5.296], [4.467, 1.949, 1.865], [0.249, 1.561, 5.771], [1.248, 1.195, 1.357], [0.438, 7.679, 7.312], [7.801, 8.987, 7.072], [6.492, 2.02, 9.066], [4.768, 0.351, 4.026], [8.13, 7.82, 1.651], [9.062, 7.529, 0.072], [8.252, 3.591, 0.971], [6.169, 6.659, 7.49], [2.602, 4.411, 4.509], [0.18, 5.496, 4.429], [4.24, 5.022, 4.66], [2.508, 0.019, 6.81], [7.418, 4.705, 2.738]], "C": [[2.918, 2.547, 4.625], [4.211, 1.895, 0.349], [8.98, 6.227, 8.149], [8.913, 7.54, 5.914], [6.572, 8.028, 6.917], [2.438, 5.474, 8.71], [6.672, 7.391, 2.134], [8.564, 5.038, 1.606], [4.122, 7.846, 0.49], [6.709, 3.323, 0.748], [2.017, 7.702, 7.066], [5.347, 3.912, 5.259], [7.951, 1.081, 6.107], [0.123, 2.869, 4.915], [4.001, 1.998, 6.85], [1.624, 1.244, 6.393], [4.394, 8.026, 4.66], [0.986, 4.06, 7.206], [1.715, 6.498, 1.882], [1.298, 7.561, 0.877], [7.684, 5.329, 4.21], [4.72, 5.881, 3.342], [6.667, 5.846, 8.799], [4.735, 4.211, 8.187], [2.257, 3.616, 1.36], [4.792, 3.215, 2.653], [6.473, 0.492, 0.298], [8.922, 8.959, 8.177], [7.611, 4.244, 6.643], [1.308, 4.717, 3.657], [1.613, 1.576, 9.019], [4.47, 0.551, 2.563], [6.771, 6.423, 4.82], [3.955, 0.495, 7.126], [2.175, 6.755, 5.802], [0.731, 6.526, 5.307], [5.636, 1.176, 5.003], [2.694, 2.361, 6.146]], "Si": [[4.699, 0.256, 8.809], [8.097, 2.806, 3.442], [4.282, 4.832, 1.882], [0.31, 2.86, 8.48], [5.525, 6.694, 0.846], [2.612, 7.264, 8.742], [5.027, 5.228, 6.633], [7.394, 2.456, 7.3], [5.202, 8.869, 6.078], [6.267, 0.127, 2.128]]}}, "run_times": ["melt and quenches on learned NEPs in LAMMPS, and an anneal on PET-MAD-S 1.6, 6 runs (100 atoms): 4,253 to 4,502 s each on 4 vCPUs (AMD EPYC).", "r²SCAN+rVV10 relaxation in VASP, 6 runs (100 atoms): 346 to 631 s each on 16 vCPUs (AMD EPYC, Intel Xeon).", "r²SCAN response to a field in VASP, 4 runs (100 atoms): 470 to 754 s each on 16 vCPUs (AMD EPYC, Intel Xeon).", "r²SCAN+rVV10 force constants in VASP, 4 runs (100 atoms): 359 to 436 s each on 16 vCPUs (AMD EPYC, Intel Xeon).", "r²SCAN+rVV10 elastic constants in VASP, 5 runs (100 atoms): 335 to 1,087 s each on 16 vCPUs (AMD EPYC, Intel Xeon).", "HSE06 levels in VASP, 4 runs (100 atoms): 33 to 59 s each on 16 vCPUs (AMD EPYC, Intel Xeon).", "r²SCAN optical spectrum in VASP, 4 runs (100 atoms): 114 to 365 s each on 16 vCPUs (AMD EPYC, Intel Xeon).", "r²SCAN+rVV10 elastic constants in VASP, with no result: 223 s on 16 vCPUs (AMD EPYC)."]}